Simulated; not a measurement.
{"formula": "ZrTi5Ru6", "space_group": "Immm", "property": "electric field gradients and quadrupole couplings", "method": {"name": "r²SCAN", "program": "dft", "known_error": "In our tests on 74 crystals, 83 quadrupole couplings of various elements lay typically 10% from the measured ones, and within 25% four times in five, though small ones can be far off."}, "caution": "Some of these results are doubtful; see the notes after them.", "structure": {"cell": {"a": 4.381, "b": 6.211, "c": 13.153}, "sites": [["Zr", "2a", 0, 0, 0], ["Ti", "2d", 0.5, 0, 0.5], ["Ti", "4i", 0, 0, 0.3337], ["Ti", "4j", 0.5, 0, 0.1704], ["Ru", "4h", 0, 0.2426, 0.5], ["Ru", "8l", 0, 0.2534, 0.1693]], "relaxed_in": "r²SCAN", "starting_structure": "a calculated one from the Alexandria database"}, "values": {"sites": null}, "ground_state": {"method": "r²SCAN", "program": "dft", "energy_above_hull_meV_per_atom": 27, "magnetic_order": "none"}, "notes_on_the_results": {"notes": ["The gradients are for atoms at rest. Vzz is the tensor's principal value of largest size, in 10²¹ V/m², and η its asymmetry. C_Q is the size of eQVzz/h, for ⁴⁹Ti, which has spin 7/2 and Q = +247 mb (Stone, IAEA, INDC(NDS)-0833, 2021). A site's number counts its element's sites in the structure's order. None is given as a value, since a gradient at Ti didn't settle.", "At Ti1, Vzz = +0.30 along c and η = 0.05, so ⁴⁹Ti has C_Q = 1.79 MHz and its highest NQR line at 0.384 MHz. A coarser mesh of k-points changes it by 23%.", "The gradient at Ti2 didn't settle, since its Vzz of about +0.18 changes by 0.06 on a coarser mesh of k-points.", "The gradient at Ti3 didn't settle, since its Vzz of about −0.12 changes by 0.06 on a coarser mesh of k-points.", "Vzz at other sites: Zr −0.63 (with η = 0.91, so of unsure sign), Ru1 +1.88, Ru2 +1.98. Vzz at Zr is unsure, since it changes much with the k-points.", "At another element's site that isn't called unsure, a coarser mesh of k-points may change the gradient by up to a quarter, or by 0.04 × 10²¹ V/m² where it is small."]}, "run_times": {"this_property": ["r²SCAN single point with electric field gradients (12 atoms, 1,080 k-points): 23 s on 16 vCPUs (Intel Xeon).", "r²SCAN single point with electric field gradients (12 atoms, 480 k-points): 35 s on 4 vCPUs (Intel Xeon).", "Together these used 8.5 vCPU-minutes."]}}